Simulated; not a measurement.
{"formula": "C10H9NO4", "space_group": "P-1", "property": "orbital make-up of the electronic states", "method": {"name": "r²SCAN+rVV10, with Löwdin's projections of the states", "program": "our DFT code", "known_error": "In our tests on 61 crystals, our DFT code and VASP agreed within 0.05 eV on a centre and 1 point on a share nine times in ten, but another choice of orbitals often changes a share by 10 to 60% of itself, and typically moves a centre by 0.1 eV, or by 0.3 for an early metal's d and 0.7 for a metal's p."}, "notes": ["Our DFT code projects the states on free atoms' orbitals, made orthogonal by Löwdin's method, and our own script averages over energy, so counts and shares are approximate.", "A shell's centre is the mean energy of the middle 80% of its filled states, over all its element's atoms, and its marks are the means around their 10% and 90% points. Its count includes its share of the bonds, so a formally empty shell has one too.", "Energies are from the valence-band top, and states are counted down to −12 eV. A shell may have gaps between its marks, so its centre is a mean and needn't be a level. Weight in a distant band can pull a mark far out, and the centre too.", "The shares of the highest filled and the lowest empty state are means over any states that are degenerate with them. Those within 0.3 eV can differ, since a flatter band nearby can outweigh that state.", "The rest of the states lies in shells that aren't named, such as most elements' outer s, or in no orbital, as between the atoms.", "The remaining notes are on the crystal's structure and ground state.", "In a crystal of molecules, the gap in r²SCAN+rVV10 was typically 35 to 45% narrower than by G₀W₀ in our tests."], "caution": "Some of these results are doubtful; see the notes after them.", "structure": {"cell": {"a": 6.941, "b": 8.023, "c": 8.239, "alpha": 75.52, "beta": 81.52, "gamma": 85.45}, "sites": [["C", "2i", 0.1069, 0.2168, 0.3921], ["C", "2i", 0.1736, 0.4538, 0.1443], ["C", "2i", 0.1795, 0.3906, 0.3117], ["C", "2i", 0.1807, 0.7716, 0.1081], ["C", "2i", 0.2295, 0.6244, 0.0451], ["C", "2i", 0.238, 0.9319, 0.0133], ["C", "2i", 0.2648, 0.4747, 0.4256], ["C", "2i", 0.3291, 0.6429, 0.8807], ["C", "2i", 0.3471, 0.9438, 0.8557], ["C", "2i", 0.3913, 0.8021, 0.7864], ["H", "2i", 0.0112, 0.9792, 0.6384], ["H", "2i", 0.0944, 0.7603, 0.2308], ["H", "2i", 0.1296, 0.3684, 0.0742], ["H", "2i", 0.155, 0.5067, 0.5241], ["H", "2i", 0.2019, 0.0459, 0.0609], ["H", "2i", 0.3385, 0.591, 0.3564], ["H", "2i", 0.3692, 0.3843, 0.4931], ["H", "2i", 0.3604, 0.5305, 0.829], ["H", "2i", 0.4688, 0.819, 0.6599], ["O", "2i", 0.044, 0.1342, 0.2927], ["O", "2i", 0.1034, 0.156, 0.5461], ["O", "2i", 0.3554, 0.2384, 0.8126], ["O", "2i", 0.4607, 0.8839, 0.3646], ["N", "2i", 0.4175, 0.1107, 0.761]], "relaxed_in": "r²SCAN+rVV10", "starting_structure": "a measured one from the Crystallography Open Database"}, "values": {"filled_shells": {"C 2p": {"electrons_per_atom": 2.8, "centre_eV": -4.57, "lower_mark_eV": -9.2, "upper_mark_eV": -0.9}, "H 1s": {"electrons_per_atom": 0.7, "centre_eV": -5.48, "lower_mark_eV": -10.3, "upper_mark_eV": -2.7}, "O 2p": {"electrons_per_atom": 4.5, "centre_eV": -3.73, "lower_mark_eV": -8.4, "upper_mark_eV": -1.2}, "N 2p": {"electrons_per_atom": 1.9, "centre_eV": -7.72, "lower_mark_eV": -8.5, "upper_mark_eV": -6.1}}, "shares_within_0.3_eV_of_the_valence_band_top_percent": {"C 2p": 84, "O 2p": 10, "H 1s": 5, "the rest": 1}, "shares_within_0.3_eV_of_the_conduction_band_bottom_percent": {"C 2p": 39, "O 2p": 37, "N 2p": 20, "H 1s": 1, "the rest": 3}, "shares_of_the_highest_filled_state_percent": {"C 2p": 84, "O 2p": 10, "H 1s": 4, "the rest": 1}, "shares_of_the_lowest_empty_state_percent": {"C 2p": 43, "O 2p": 35, "N 2p": 17, "H 1s": 1, "the rest": 3}}, "ground_state": {"method": "r²SCAN+rVV10", "program": "our DFT code", "energy_above_hull_meV_per_atom": 336, "magnetic_order": "none"}, "notes_on_the_results": {"notes": ["What a shell has below the lowest energy that is counted, as in the 2s bands of N, O and F, is left out, so its count can be short. That limit may run through a band here, so the marks and centres of H 1s may depend on it.", "The remaining notes are on the crystal's structure and ground state.", "Its volume ends 8% smaller and its cell's a ends 6% shorter than in the measured structure from which it began. The calculation leaves out thermal and zero-point expansion."]}, "run_times": {"this_property": ["Our DFT code, r²SCAN+rVV10 single point with density of states (48 atoms, 4×4×4 k-mesh, 392-point k-mesh for the density of states): 86 s on 16 vCPUs (AMD EPYC)."]}}